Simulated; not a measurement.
{"step": "CH3CHO* → CH3CO* + H*", "face": "NiSi(111)", "about": "Part of a network of reactions for the thermal atomic layer deposition of NiSi on itself. The slab was cut from the crystal at rev-vdW-DF2's lattice (a = 5.156, b = 3.364, c = 5.600 Å), and is 8.2 Å thick, with its lowest 57% of atoms held and Ni and Si outermost. In rev-vdW-DF2 it had the lowest surface energy, by only 1 to 3%, of 39 endings of 9 low-index faces that aren't polar, each in its smallest cell, at chemical potentials midway between those of the film's equilibria with its two neighbouring solids. In rev-vdW-DF2's tests of this slab with Cl, CO and an adatom, a finer k-mesh than the energies' moved an energy of adsorption by up to 0.01 eV (0.8%), a wider cell (where the site was the same) by 0.009 eV (0.7%), and more held layers by 0.03 eV (2.3%), where the percentages are of those energies' mean size.", "method": "Plane-wave PAW DFT in our DFT code. rev-vdW-DF2 made the structures and vibrations, from starts that learned potentials proposed, and r²SCAN+rVV10, optB88-vdW and RPBE are single points on those structures. optB88-vdW is close kin to rev-vdW-DF2, so their agreement shows little, and RPBE has no dispersion, so it binds large fragments too weakly. A star marks what is adsorbed. Each fragment is alone in its cell on a clean face, where a film that grows is crowded and rough. Energies are electronic, with no zero-point energy unless they say so. The slab is Ni42Si48, with its lowest 51 atoms held, in a cell of 1.16 nm² by 25 Å, with a dipole correction. Its k-mesh is 2×2 shifted for structures and 3×3 shifted for energies, which are extrapolated from a Gaussian smearing of 0.2 eV. Each energy had a search for lower electronic states. rev-vdW-DF2's also tested for a magnet, and the other methods have spin only where it found one. Wavenumbers are with the slab held still, so by the reduced mass the stretch of a bond to one of its atoms is too low, by up to about half where that atom is much the lighter. Reactants and products are each at their lowest found, and apart, from runs that aren't among those timed here. Free molecules and solids were relaxed in rev-vdW-DF2 too, in cells and meshes of their own, and each method has one cutoff for them and the slab. Atoms count as bonded within 1.22 times the sum of their covalent radii plus 0.1 Å, and hollows of different stacking aren't told apart.", "search": "The learned potential PET-MAD began 18 scans and 40 guesses with the bonds half made, and refined the lowest, which it also tried at 24 other places. Another learned potential climbed from 32 copies of the lowest tops. DFT tried 3 of the lowest paths, and a lower one may exist. Moves between sites and conformers are taken to be faster than the step. One calculator jumped between all these structures, which is the likely cause of any warning on its trajectory's energy.", "known_errors": ["Against 15 barriers of small molecules on Ru, Rh, Ir and NiAl, derived from measurements (three are those of functionals that match molecular beams, one of them RPBE), the mean absolute error was 0.41 eV (46% of the mean size) in rev-vdW-DF2, 0.50 (55%) in r²SCAN+rVV10, 0.35 (39%) in optB88-vdW and 0.16 (18%) in RPBE. On average rev-vdW-DF2 put the 7 from the gas 0.56 eV (77%) too low, the 5 splittings on the surface 0.29 eV (31%) too low and the 3 recombinations 0.28 eV (22%) too high. In rev-vdW-DF2, 29 differences between them of over 0.2 eV (0.87 on average) were 58% off, and 86% had the right sign. So rev-vdW-DF2 missed our pass mark (0.2 eV and 25%, with differences under 50% off and 85% right in sign). RPBE met it. Trends between faces are barely tested. No measured case had a halogen, a precursor or a large ligand, or was on Mo or a silicide.", "A random 162 steps were searched again on PET-MAD alone, about three times as hard and from another seed. In rev-vdW-DF2 its top was over 0.1 eV lower (about 14% of a typical barrier) in 24, and that much higher in 11. Only 10 of the lower ones were converged saddles that lead to the products, and those were at most 0.5 eV lower.", "As a test of the program alone, VASP made r²SCAN+rVV10 single points on the same structures for 1099 steps of smaller fragments without spin. Its barriers differed from our DFT code's by a mean 0.004 eV (0.6% of their mean size), and by at most 0.03."], "outcome": "The top is a saddle that was converged on DFT's forces, with a negative curvature along its mode. DFT relaxations from its two sides gave the structures before and after it. Those could stop at 0.05 eV/Å, so either may be a shelf and no true minimum.", "top_above_the_reactants_eV": {"rev-vdW-DF2": 0.74, "r²SCAN+rVV10": 0.71, "optB88-vdW": 0.79, "RPBE": 0.83, "range": "0.12 eV, 16% of their mean size (0.08 eV without RPBE)"}, "top_above_the_free_molecule_eV": {"rev-vdW-DF2": -1.28, "r²SCAN+rVV10": -1.57, "optB88-vdW": -1.28, "RPBE": -0.41, "range": "1.16 eV, 102% of their mean size (0.29 eV without RPBE)", "signs": "agree"}, "reaction_energy_eV": {"rev-vdW-DF2": -0.13, "r²SCAN+rVV10": -0.25, "optB88-vdW": -0.11, "RPBE": -0.05, "range": "0.20 eV, 148% of their mean size (0.14 eV without RPBE)", "signs": "agree"}, "rates": {"about": "By transition-state theory, at kT/h over the highest in free energy of the top and the two sides, with no tunnelling, diffusion or count of equivalent paths. Where two fragments meet, a constant is per site, and is to be multiplied by both coverages. The adsorbate's atoms vibrate harmonically on a rigid slab, with imaginary modes and those under 50 cm⁻¹ raised to that, which understates the entropy of what is loosely bound.", "°C": [200, 300, 400], "forward": {"rev-vdW-DF2_zero_point_change_to_the_top_eV": -0.16, "rev-vdW-DF2_prefactor_over_the_top_at_300_°C_per_s": "5.2e+12", "log10_rate_constant_per_s": {"rev-vdW-DF2": [6.5, 7.6, 8.4], "r²SCAN+rVV10": [6.8, 7.9, 8.6], "optB88-vdW": [6.0, 7.2, 8.1], "RPBE": [5.5, 6.8, 7.8], "range": [1.3, 1.1, 0.8], "range_without_RPBE": [0.8, 0.7, 0.5]}}, "backward": {"rev-vdW-DF2_zero_point_change_to_the_top_eV": -0.04, "rev-vdW-DF2_prefactor_over_the_top_at_300_°C_per_s": "1.1e+13", "log10_rate_constant_per_s": {"rev-vdW-DF2": [4.2, 5.7, 6.8], "r²SCAN+rVV10": [3.2, 5.0, 6.2], "optB88-vdW": [3.8, 5.5, 6.6], "RPBE": [4.1, 5.7, 6.8], "range": [1.0, 0.7, 0.6], "range_without_RPBE": [1.0, 0.7, 0.6]}}, "from_the_gas": {"about": "Of an ideal gas that is trapped at every collision, and then either leaves or takes this step, on 15 sites a nm².", "collisions_per_site_and_s_at_10_Pa": [12000.0, 11000.0, 10000.0], "log10_chance_per_collision": {"rev-vdW-DF2": [0.0, 0.0, 0.0], "r²SCAN+rVV10": [0.0, 0.0, 0.0], "optB88-vdW": [0.0, 0.0, 0.0], "RPBE": [-0.4, -1.0, -1.5], "range": [0.4, 1.0, 1.5], "range_without_RPBE": [0.0, 0.0, 0.0]}}}, "in_rev-vdW-DF2": {"apart": {"CH3CHO*": "C to 1 Si; O to 1 Si", "CH3CO*": "C to 2 Si; O to 1 Si", "H*": "H to 1 Si"}, "along_the_path": {"before": {"eV_against_the_top_on_the_structures_mesh": -0.52, "parting_C5–H6_Å": 1.12, "bonded": "C to 1 Si; O to 1 Si"}, "top": {"eV_against_the_top_on_the_structures_mesh": 0.0, "parting_C5–H6_Å": 1.67, "bonded": "C to 1 Si; H to 1 Si; O to 1 Si"}, "after": {"eV_against_the_top_on_the_structures_mesh": -0.38, "parting_C5–H6_Å": 3.13, "bonded": "C to 1 Si; H to 1 Si; O to 1 Si"}}, "at_the_top": {"bonds_to_the_slab_Å": {"C5–Si(s)": [1.92], "H6–Si(s)": [1.62], "O7–Si(s)": [1.74]}, "own_bonds_Å": {"C1–H2": 1.1, "C1–H3": 1.1, "C1–H4": 1.1, "C1–C5": 1.5, "C5–O7": 1.34}, "bader_charge_e": -1.58, "bader_charges_e": {"C1": 0.03, "H2": 0.03, "H3": 0.03, "H4": 0.04, "C5": 0.02, "H6": -0.42, "O7": -1.31}, "work_function_eV": {"clean": 4.92, "with_it": 4.53}, "largest_move_of_a_slab_atom_Å": 0.41, "wavenumbers_cm-1": "744i 118 174 184 238 319 371 493 622 843 946 966 1112 1195 1339 1409 1417 1488 2930 2991 3032", "structure_Å": "C1 0.00 0.00 2.75; H2 0.76 -0.28 3.50; H3 -0.17 1.08 2.78; H4 -0.94 -0.51 3.01; C5 0.43 -0.42 1.38; H6 1.87 0.41 1.28; O7 0.84 -1.69 1.29; Si(s) -0.29 0.23 -0.28; Si(s) 2.85 0.64 0.02; Si(s) 1.46 -2.23 -0.25"}}, "notes": ["No barrier was sought between the gas and its adsorbed state."], "run_times": ["a search for a fragment's poses with the learned potential PET-MAD (97 atoms): 764 s on 16 vCPUs (AMD EPYC).", "a search for a step's saddles with the learned potential PET-MAD (97 atoms): 359 s on 16 vCPUs (AMD EPYC).", "rev-vdW-DF2 search for a saddle and its ends in our DFT code, with the learned potential PET-MAD choosing the steps, 2 runs (97 atoms): 377 to 679 s each on 16 vCPUs (AMD EPYC).", "rev-vdW-DF2 relaxation of a slab in our DFT code (90 atoms): 40 s on 16 vCPUs (AMD EPYC).", "rev-vdW-DF2 single point on a slab in our DFT code, with a search for lower electronic states, 3 runs (90 to 97 atoms): 27 to 263 s each on 16 vCPUs (AMD EPYC).", "r²SCAN+rVV10 single point on a slab in our DFT code, with a search for lower electronic states, 2 runs (90 to 97 atoms): 126 to 196 s each on 16 vCPUs (AMD EPYC).", "optB88-vdW single point on a slab in our DFT code, with a search for lower electronic states, 2 runs (90 to 97 atoms): 44 to 95 s each on 16 vCPUs (AMD EPYC).", "RPBE single point on a slab in our DFT code, with a search for lower electronic states, 2 runs (90 to 97 atoms): 29 to 52 s each on 16 vCPUs (AMD EPYC).", "searches for saddles and their ends with a learned potential, and not DFT (97 atoms): 33 s on one shared H100.", "rev-vdW-DF2 force constants of an adsorbate by finite differences in our DFT code, 2 runs (97 atoms): 327 to 370 s each on 16 vCPUs (AMD EPYC, Intel Xeon)."]}